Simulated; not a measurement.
{"material": "amorphous P₀.₈Al₀.₂O₁.₆₇N₀.₄₂ on GaN", "family": "amorphous insulators on GaN and silicon carbide", "design": {"channel": "GaN", "host": "P", "guest": "Al", "share": 0.2, "nitrogen": 0.2}, "what": "one cell of amorphous P₀.₈Al₀.₂O₁.₆₇N₀.₄₂", "formula": "Al7N15O58P28", "method": "Quenched from the melt with the learned potential PET-MAD, which also gave the vibrations, and relaxed with its cell in r²SCAN (our DFT code). The gap with vibrations is from one snapshot, so its difference from the gap at rest is noisy. A gap is at Γ. It passes over one filled level for every 20 anions, and up to as many empty ones that are spread over fewer than ten atoms. The optical permittivity is from r²SCAN in VASP.", "check_against_measurements": {"summary": "Barriers for holes were compared with 18 photoemission values from three groups, mostly of simple oxides on GaN. A change of insulator within one group's values was 0.63 eV off, against 1.03 eV for predicting no change, but among the metal oxides alone it was hardly better than predicting no change. Barriers for electrons failed the same check (1.6 eV off, no better than no change), and oxynitrides, the interface's own dipole and the other properties are unchecked.", "properties": {"barrier for holes": {"bar": "missed, with an error in a change of 0.63 eV, where 0.5 was allowed and predicting no change gives 1.03", "least_change_taken_as_resolved": "0.65 eV"}}, "failed": {"barrier for electrons": "an error in a change of 1.63 eV, against a bar of 0.50 and 1.60 for predicting no change"}}, "known_limit": "Against 12 measured cases on GaN and SiC, ten of this method's conduction edges were within about 0.8 eV, as often high as low. MgO's was about 3 eV too low, and that of an oxide of Al and Ti 1.5 eV too high. So a change in the barrier for electrons between insulators was no better than predicting none.", "caveats": ["By our own rule, a cell is partly crystallised if its cations' strongest Bragg peak is over half a perfect crystal's. Glassy ones have 0.15 to 0.4 of it, and some lie between.", "The hybrid's gaps of these glasses can miss those of real films by about 2 eV either way. Silica's is 9.9 eV against a measured 8.9 (Afanas'ev and Stesmans, 2000), and MgO's barriers on GaN are 2.3 eV for holes and 0.1 for electrons, against a measured 1.2 and 2.8 (Supardan and colleagues, 2019)."], "quench_ps": 14.1, "partly_crystallised": false, "density_g_cm3": 2.202, "optical_permittivity_zz": 2.225, "gap_ev": {"r2scan": 5.371, "hse06": 6.408, "dielectric_dependent_pbe0": 9.149, "dielectric_dependent_pbe0_with_vibrations": 8.434}, "cations": {"Al": {"anions_around": 4.286, "median_bond_angstrom": 1.775}, "P": {"anions_around": 4.0, "median_bond_angstrom": 1.575}}, "largest_force_left_ev_angstrom": 0.048, "structure_from_learned_potential": {"lattice_angstrom": [[11.956, 0.0, 0.0], [0.0, 11.956, 0.0], [0.0, 0.0, 11.956]], "sites_fractional": [["O", 0.6238, 0.4432, 0.0049], ["O", 0.7112, 0.6762, 0.5059], ["O", 0.7248, 0.1774, 0.193], ["O", 0.8166, 0.4067, 0.9165], ["N", 0.2288, 0.8667, 0.7756], ["O", 0.5257, 0.2916, 0.6637], ["O", 0.6456, 0.81, 0.0758], ["P", 0.0167, 0.2351, 0.2962], ["P", 0.3729, 0.9292, 0.0468], ["O", 0.4905, 0.2059, 0.0986], ["P", 0.709, 0.7903, 0.5751], ["O", 0.4631, 0.7052, 0.4878], ["N", 0.916, 0.9586, 0.2773], ["P", 0.3378, 0.5211, 0.0104], ["P", 0.1423, 0.9126, 0.1193], ["O", 0.6389, 0.3743, 0.8097], ["P", 0.4796, 0.6717, 0.3628], ["O", 0.2245, 0.3931, 0.4155], ["N", 0.0313, 0.6025, 0.6959], ["O", 0.3953, 0.8096, 0.0917], ["P", 0.7737, 0.562, 0.5319], ["P", 0.1777, 0.9746, 0.714], ["P", 0.6857, 0.9252, 0.1117], ["O", 0.5239, 0.3752, 0.4702], ["N", 0.9148, 0.9895, 0.4999], ["N", 0.0899, 0.465, 0.1436], ["P", 0.4662, 0.7803, 0.6022], ["O", 0.8153, 0.9303, 0.0867], ["O", 0.8671, 0.4146, 0.1544], ["N", 0.1226, 0.1659, 0.3471], ["Al", 0.6334, 0.7073, 0.1821], ["O", 0.2338, 0.4479, 0.9795], ["O", 0.12, 0.9509, 0.4702], ["O", 0.7597, 0.6458, 0.2199], ["P", 0.9209, 0.8986, 0.1621], ["N", 0.2804, 0.195, 0.1684], ["Al", 0.3857, 0.5841, 0.7611], ["N", 0.0199, 0.9236, 0.08], ["O", 0.0028, 0.363, 0.3065], ["Al", 0.1915, 0.0902, 0.4834], ["N", 0.4557, 0.1729, 0.5074], ["O", 0.562, 0.7524, 0.3042], ["O", 0.428, 0.4484, 0.0766], ["P", 0.7577, 0.1923, 0.3156], ["P", 0.7043, 0.3641, 0.9249], ["P", 0.0195, 0.9211, 0.5413], ["Al", 0.3047, 0.7255, 0.1749], ["O", 0.3669, 0.6844, 0.3024], ["O", 0.3086, 0.0602, 0.3997], ["O", 0.0093, 0.7868, 0.552], ["P", 0.512, 0.3701, 0.772], ["N", 0.3947, 0.9517, 0.9146], ["P", 0.1439, 0.5377, 0.0489], ["P", 0.5554, 0.4742, 0.1091], ["O", 0.5045, 0.9956, 0.3953], ["O", 0.4853, 0.4856, 0.7226], ["O", 0.4357, 0.3276, 0.8574], ["O", 0.7578, 0.516, 0.6429], ["O", 0.0503, 0.953, 0.6697], ["O", 0.6369, 0.0218, 0.0472], ["O", 0.3916, 0.5771, 0.9101], ["O", 0.2339, 0.0378, 0.6221], ["P", 0.8782, 0.032, 0.3797], ["Al", 0.6416, 0.9597, 0.378], ["O", 0.4536, 0.1639, 0.2912], ["O", 0.1252, 0.6113, 0.5242], ["O", 0.7049, 0.2934, 0.3656], ["O", 0.1903, 0.0505, 0.8284], ["O", 0.4199, 0.8908, 0.5842], ["O", 0.4141, 0.7053, 0.69], ["O", 0.346, 0.3486, 0.5835], ["Al", 0.6317, 0.1675, 0.0772], ["P", 0.4298, 0.0972, 0.4057], ["O", 0.1789, 0.2274, 0.5488], ["O", 0.8793, 0.7455, 0.3688], ["O", 0.1669, 0.0135, 0.2054], ["O", 0.8038, 0.8052, 0.6496], ["O", 0.9079, 0.6004, 0.5145], ["O", 0.0593, 0.2046, 0.1698], ["O", 0.918, 0.7648, 0.167], ["P", 0.2224, 0.3445, 0.5272], ["O", 0.5276, 0.5556, 0.3587], ["N", 0.9009, 0.1756, 0.3369], ["P", 0.4642, 0.2953, 0.5471], ["N", 0.4078, 0.0122, 0.1417], ["P", 0.1429, 0.5466, 0.6465], ["O", 0.7439, 0.4951, 0.4272], ["O", 0.146, 0.4179, 0.6146], ["O", 0.0794, 0.6083, 0.9732], ["O", 0.2485, 0.5643, 0.7119], ["O", 0.5939, 0.777, 0.6402], ["P", 0.2652, 0.9436, 0.8803], ["P", 0.0064, 0.6566, 0.5762], ["P", 0.4034, 0.1414, 0.1675], ["P", 0.8738, 0.6827, 0.2649], ["O", 0.6691, 0.9309, 0.2368], ["Al", 0.6201, 0.4287, 0.3679], ["N", 0.7455, 0.0745, 0.3859], ["O", 0.1828, 0.8111, 0.1864], ["O", 0.6821, 0.2457, 0.9681], ["O", 0.5899, 0.4111, 0.2123], ["O", 0.557, 0.6006, 0.1189], ["O", 0.6855, 0.875, 0.4833], ["P", 0.1729, 0.1439, 0.2191], ["O", 0.9539, 0.5764, 0.2642], ["P", 0.9725, 0.4569, 0.1988], ["N", 0.2295, 0.9301, 0.0172], ["N", 0.2675, 0.6002, 0.0941]]}, "structure_after_r2scan": {"lattice_angstrom": [[12.042, 0.301, -0.154], [0.301, 11.772, 0.038], [-0.154, 0.038, 11.681]], "sites_fractional": [["O", 0.6304, 0.4625, 0.0088], ["O", 0.7084, 0.663, 0.5358], ["O", 0.7091, 0.1846, 0.1886], ["O", 0.8189, 0.3978, 0.9204], ["N", 0.2335, 0.8516, 0.7774], ["O", 0.5369, 0.2959, 0.6638], ["O", 0.6336, 0.8139, 0.0572], ["P", 0.0074, 0.2331, 0.2949], ["P", 0.3713, 0.9188, 0.0578], ["O", 0.4737, 0.2034, 0.0928], ["P", 0.7217, 0.7863, 0.5882], ["O", 0.4847, 0.7229, 0.5061], ["N", 0.9156, 0.9498, 0.2706], ["P", 0.3314, 0.5221, 0.0118], ["P", 0.1382, 0.904, 0.1221], ["O", 0.6404, 0.3944, 0.8085], ["P", 0.4885, 0.6837, 0.379], ["O", 0.2256, 0.3921, 0.4105], ["N", 0.0448, 0.6131, 0.6876], ["O", 0.399, 0.7993, 0.1103], ["P", 0.7861, 0.5503, 0.5319], ["P", 0.178, 0.9635, 0.7159], ["P", 0.6823, 0.924, 0.0969], ["O", 0.5223, 0.3729, 0.4643], ["N", 0.9198, 0.9948, 0.4955], ["N", 0.0869, 0.4682, 0.1543], ["P", 0.4858, 0.7997, 0.6228], ["O", 0.8109, 0.9228, 0.0722], ["O", 0.87, 0.4107, 0.1449], ["N", 0.1161, 0.1624, 0.3479], ["Al", 0.6157, 0.7172, 0.1721], ["O", 0.2269, 0.4536, 0.9823], ["O", 0.1258, 0.9485, 0.4642], ["O", 0.7452, 0.6423, 0.1897], ["P", 0.9172, 0.8886, 0.153], ["N", 0.2692, 0.192, 0.1663], ["Al", 0.3864, 0.6011, 0.7592], ["N", 0.0175, 0.9095, 0.0738], ["O", 0.9933, 0.3624, 0.3131], ["Al", 0.1952, 0.0876, 0.484], ["N", 0.4676, 0.1667, 0.5109], ["O", 0.5635, 0.7603, 0.3087], ["O", 0.4308, 0.4438, 0.0667], ["P", 0.7504, 0.191, 0.312], ["P", 0.7039, 0.372, 0.9273], ["P", 0.0259, 0.9208, 0.5324], ["Al", 0.3066, 0.72, 0.1928], ["O", 0.3701, 0.6964, 0.3281], ["O", 0.3146, 0.0584, 0.4045], ["O", 0.009, 0.7875, 0.5268], ["P", 0.5156, 0.3802, 0.7688], ["N", 0.3932, 0.9366, 0.9231], ["P", 0.1416, 0.5447, 0.0634], ["P", 0.5507, 0.4813, 0.1086], ["O", 0.5112, 0.9886, 0.3899], ["O", 0.4812, 0.4956, 0.7148], ["O", 0.4434, 0.336, 0.8553], ["O", 0.7946, 0.4823, 0.6357], ["O", 0.0543, 0.9407, 0.6663], ["O", 0.6322, 0.0275, 0.0355], ["O", 0.3745, 0.585, 0.9095], ["O", 0.2314, 0.0302, 0.626], ["P", 0.8773, 0.0289, 0.3708], ["Al", 0.648, 0.9465, 0.3725], ["O", 0.4472, 0.1658, 0.2921], ["O", 0.121, 0.6068, 0.5032], ["O", 0.7037, 0.2927, 0.3718], ["O", 0.1842, 0.0378, 0.8332], ["O", 0.4374, 0.9132, 0.6016], ["O", 0.4369, 0.7258, 0.7129], ["O", 0.3532, 0.3466, 0.5825], ["Al", 0.6161, 0.1724, 0.0706], ["P", 0.4346, 0.0924, 0.4075], ["O", 0.1899, 0.2267, 0.5501], ["O", 0.8313, 0.7444, 0.3571], ["O", 0.158, 0.0114, 0.2024], ["O", 0.8252, 0.7945, 0.6545], ["O", 0.9086, 0.6041, 0.5047], ["O", 0.0502, 0.2077, 0.1655], ["O", 0.9128, 0.7545, 0.1635], ["P", 0.2301, 0.3436, 0.5255], ["O", 0.5353, 0.564, 0.3747], ["N", 0.8938, 0.1724, 0.3267], ["P", 0.4714, 0.2927, 0.5456], ["N", 0.4051, 0.0069, 0.1494], ["P", 0.1534, 0.5544, 0.6316], ["O", 0.7479, 0.498, 0.4196], ["O", 0.1599, 0.4217, 0.6174], ["O", 0.0777, 0.6286, 0.9928], ["O", 0.264, 0.586, 0.6788], ["O", 0.6137, 0.7946, 0.6637], ["P", 0.2652, 0.9288, 0.8856], ["P", 0.0078, 0.6588, 0.563], ["P", 0.3946, 0.1395, 0.1678], ["P", 0.8498, 0.6782, 0.2538], ["O", 0.672, 0.9225, 0.2259], ["Al", 0.6214, 0.4309, 0.371], ["N", 0.7438, 0.0682, 0.3768], ["O", 0.1821, 0.8066, 0.2006], ["O", 0.6681, 0.2563, 0.9673], ["O", 0.5871, 0.4154, 0.2144], ["O", 0.5323, 0.6086, 0.1242], ["O", 0.6943, 0.869, 0.4904], ["P", 0.1645, 0.143, 0.2165], ["O", 0.9346, 0.572, 0.2704], ["P", 0.9675, 0.4564, 0.2008], ["N", 0.2288, 0.9152, 0.0228], ["N", 0.2692, 0.5953, 0.1098]]}, "run_times": ["r²SCAN and HSE06 on the channel's crystal in our DFT code (4 atoms): 11 s on 16 vCPUs (Intel Xeon).", "melt, quench and vibrations of the glass with PET-MAD, 6 runs (108 atoms): 1,962 to 2,296 s each on 4 vCPUs (AMD EPYC).", "r²SCAN relaxation of the glass in our DFT code, 6 runs (108 atoms): 320 to 1,311 s each on 16 vCPUs (AMD EPYC, Intel Xeon).", "levels of the glass in our DFT code, once with HSE06 and twice with dielectric-dependent PBE0, 6 runs (108 atoms): 285 to 756 s each on 16 vCPUs (Intel Xeon).", "melt and quench of the insulator on the channel with PET-MAD, 10 runs (300 atoms): 749 to 3,875 s each on 16 vCPUs (AMD EPYC, Intel Xeon).", "r²SCAN relaxation of the stack in our DFT code, 10 runs (390 atoms): 839 to 1,822 s each on 16 vCPUs (Intel Xeon)."]}